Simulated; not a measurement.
{"formula": "CaAcBiTe", "space_group": "R3m", "property": "effective masses", "method": {"name": "r²SCAN+rVV10 without spin–orbit coupling or phonons, as the bare bands' conductivity masses, averaged over each edge's carriers at 300 K", "program": "The DFT code and BoltzTraP2 26.3.1", "known_error": "Without spin–orbit coupling, masses in compounds of Tl, Pb, Bi, Po or At can be far off, and in our tests on two lead chalcogenides were about four times the measured ones or more."}, "notes": ["A carrier's mass is the harmonic mean over directions.", "The distance to the next band is the least at one k-point, among the states within 0.1 eV of the edge.", "Spin–orbit coupling on its heavy atoms can change the masses markedly.", "Spin–orbit coupling splits a degenerate valence top, and can make the holes' density-of-states mass lighter.", "Coordinates of k are in the reciprocal axes of the conventional cell.", "The remaining notes are on the crystal's structure and ground state.", "The ground state's two gaps alone don't show whether spin–orbit coupling has inverted the bands.", "Without spin–orbit coupling, the gap in r²SCAN+rVV10 of a compound of Pb, Bi or Po can be far wider than the real one, as it is in PbTe and Bi₂Te₃.", "With spin–orbit coupling a gap in r²SCAN+rVV10 is usually too narrow, unless the bands are inverted, so it needn't be nearer the real one than the gap without."], "structure": {"cell": {"a": 4.73, "c": 22.679}, "sites": [["Ca", "3a", 0, 0, 0], ["Ac", "3a", 0, 0, 0.4941], ["Bi", "3a", 0, 0, 0.7434], ["Te", "3a", 0, 0, 0.2517]], "relaxed_in": "r²SCAN+rVV10", "starting_structure": "a calculated one from the Alexandria database"}, "values": {"electron_mass_mₑ": 0.3, "electron_masses_by_direction_mₑ": {"in the ab plane": 0.3, "along c": 0.28}, "electron_density_of_states_mass_mₑ": 0.81, "effective_density_of_conduction_states_at_300_K_per_cm3": 1.8e+19, "conduction_bottom_at": "zone-boundary point k = (0, 0.5, 1)", "distance_to_the_next_conduction_band_eV": 2.26, "hole_mass_mₑ": 0.55, "hole_masses_by_direction_mₑ": {"in the ab plane": 0.51, "along c": 0.64}, "hole_density_of_states_mass_mₑ": 0.81, "effective_density_of_valence_states_at_300_K_per_cm3": 1.8e+19, "valence_top_at": "Γ", "distance_to_the_next_valence_band_eV": 0.0}, "ground_state": {"method": "r²SCAN+rVV10", "program": "dft", "energy_above_hull_meV_per_atom": 70, "magnetic_order": "none"}, "notes_on_the_results": {"notes": ["Two bands meet at the valence top, to within 5 meV."]}, "run_times": {"this_property": ["r²SCAN+rVV10 single point with band energies, 2 runs (4 atoms, 196 k-points): 29 s (bands at 48 k-points) and 58 s (bands at 199 k-points) on 4 vCPUs (Intel Xeon).", "r²SCAN+rVV10 single point with band energies, 4 runs (4 atoms, 196 k-points): from 15 s (bands at 259 k-points) to 28 s (bands at 320 k-points) on 16 vCPUs (Intel Xeon), summing to 88 s.", "BoltzTraP2, band interpolation and Boltzmann transport (4 atoms, 4 bands, 721 irreducible k-points): 26 s on 4 vCPUs (Intel Xeon).", "Together these used 31 vCPU-minutes."]}}